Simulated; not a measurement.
{"formula": "Gd3Ga5O12", "space_group": "Ia-3d", "property": "the elastic constants, and the bulk, shear and Young's moduli", "method": {"name": "small strains, starting from the crystal as relaxed in PBE+D3", "program": "our DFT code", "run_in": "PBE+D3", "as_run": ["Our DFT code strained the relaxed crystal, in PBE+D3."], "in_general": "The cell is strained slightly along each independent direction, its atoms are relaxed, and the elastic constants are read from the stresses, in the ground state's own method and magnetic order. The moduli are Hill's means for a dense polycrystal at 0 K. They say how a perfect crystal gives at first, and nothing of when it yields or breaks. Our DFT code, VASP or ABINIT gives the forces and stresses, and our own scripts fit the constants to them. Outside our DFT code they also relax the atoms, and they correct VASP's stress for its cutoff."}, "notes": ["Our DFT code strained the relaxed crystal, in PBE+D3."], "values": {"bulk_modulus_in_GPa": 159, "shear_modulus_in_GPa": 79, "Young's_modulus_in_GPa": 202}, "structure": {"cell": {"a": 12.427}, "sites": [["Gd", "24c", 0.125, 0, 0.25], ["Ga", "16a", 0, 0, 0], ["Ga", "24d", 0.375, 0, 0.25], ["O", "96h", 0.0281, 0.0549, 0.6496]], "relaxed_in": "PBE+D3", "starting_structure": "a measured one from the Crystallography Open Database"}, "notes_on_the_results": {"notes": ["Elastic constants in GPa (atoms relaxed under strains of about 1%, averaged over magnetic domains): C₁₁ = 258, C₁₂ = 109, C₄₄ = 81.3.", "A polycrystal, by Hill's mean: bulk modulus 159 GPa, shear modulus 78.6 GPa, Young's modulus 202 GPa, Poisson's ratio 0.29."]}, "run_times": {"this_calculation": ["Our DFT code, PBE+D3 relaxation in a fixed cell for the elastic constants, 5 runs (80 atoms, 3×3×3 k-mesh, spin-polarised): from 3.4 min (3 steps) to 39 min (5 steps) on 16 vCPUs, summing to 89 min."]}}